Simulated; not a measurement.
{"formula": "ScZnGaAl", "space_group": "Pmmm", "property": "relaxed structure and formation energy", "method": {"name": "r²SCAN", "program": "dft", "known_error": "On alloys and other crystals with few anions or none in our tests, it missed measured formation enthalpies by 0.05 eV per atom and volumes by 1.5% on average. Its competing phases and elements may have used one too. Put on one zero, their energies agreed within 0.13 meV per atom in nine of ten, but about one magnetic run in fifty ended in another state."}, "notes": ["A learned potential took the relaxation's first steps, and DFT finished it. No distortion of lower symmetry was looked for, except any that an order of spins or orbitals brings, so the crystal may be unstable against one.", "The hull is built from a list of measured and predicted phases of these elements, in the same method. Most of those were relaxed by a learned potential and then loosely by DFT, which in a few left the potential's cell as it was.", "In our tests the cohesive energies of 22 transition metals missed by 0.4 eV per atom on average, and a compound carries its elements' errors in proportion.", "The states at the Fermi level are averaged over about 0.1 eV.", "Our list of phases has no other structure of this formula, so none was compared."], "values": {"formation_energy_eV_per_atom": -0.479, "energy_above_hull_meV_per_atom": 7, "cohesive_energy_eV_per_atom": 3.46, "band_gap_eV": 0.0, "states_at_fermi_level_per_eV_per_atom": 0.27, "unenhanced_sommerfeld_coefficient_mJ_per_K2_per_mol_of_atoms": 0.64, "density_g_per_cm3": 5.19, "volume_Å3_per_atom": 16.56, "magnetic_order": "none", "dimensions_of_bonding": 3, "is_polar": false, "nearest_neighbours_Å": {"Sc–Ga": 2.85, "Zn–Al": 2.85}, "neighbours": {"Sc": "4 Ga at 2.85 Å, 4 Zn at 2.87 Å and 4 Al at 2.87 Å [cuboctahedron]", "Zn": "4 Al at 2.85 Å, 4 Sc at 2.87 Å and 4 Ga at 2.87 Å [cuboctahedron]", "Ga": "4 Sc at 2.85 Å, 4 Al at 2.87 Å and 4 Zn at 2.87 Å [cuboctahedron]", "Al": "4 Zn at 2.85 Å, 4 Ga at 2.87 Å and 4 Sc at 2.87 Å [cuboctahedron]"}, "lowest_mixture_of_other_formulas": [{"formula": "ScAl3", "space_group": "Pm-3m", "share_of_atoms": 0.333, "formation_energy_eV_per_atom": -0.481, "structure_is_from": "the Materials Project"}, {"formula": "Sc2ZnGa5", "space_group": "Pbam", "share_of_atoms": 0.264, "formation_energy_eV_per_atom": -0.519, "structure_is_from": "Alexandria"}, {"formula": "ScZnGa", "space_group": "P6_3mc", "share_of_atoms": 0.256, "formation_energy_eV_per_atom": -0.617, "structure_is_from": "our own calculations"}, {"formula": "Sc2Zn17", "space_group": "R-3m", "share_of_atoms": 0.147, "formation_energy_eV_per_atom": -0.212, "structure_is_by_analogy": true}], "energy_above_that_mixture_meV_per_atom": 7}, "structure": {"cell": {"a": 4.013, "b": 4.037, "c": 4.09}, "sites": [["Sc", "1a", 0, 0, 0], ["Zn", "1d", 0.5, 0, 0.5], ["Ga", "1f", 0.5, 0.5, 0], ["Al", "1g", 0, 0.5, 0.5]], "relaxed_in": "r²SCAN", "before_relaxation": {"source": "a calculated one from the Alexandria database", "space_group": "Pmmm", "cell": {"a": 4.043, "b": 4.065, "c": 4.123}, "sites": [["Sc", "1a", 0, 0, 0], ["Zn", "1d", 0.5, 0, 0.5], ["Ga", "1f", 0.5, 0.5, 0], ["Al", "1g", 0, 0.5, 0.5]]}}, "notes_on_the_results": {"notes": ["The formation energy is relative to hcp Sc (ferromagnetic in r²SCAN, unlike the real metal; the moments lower that metal by about 40 meV per Sc atom), hcp Zn, α-Ga and fcc Al.", "No lower state came from starting with parallel spins."]}, "run_times": {"relaxation_and_ground_state": ["The learned potential PET-MAD, first guess at the structure, which DFT may not use (4 atoms): 11 s on 4 vCPUs (AMD EPYC).", "r²SCAN single point, 4 runs (4 atoms): from 6 s (432 k-points, light settings) to 10 s (432 k-points, spin-polarised, light settings) on 4 vCPUs (AMD EPYC), summing to 33 s.", "r²SCAN relaxation (4 atoms, 588 k-points, 6 steps): 13 s on 4 vCPUs (AMD EPYC).", "r²SCAN relaxation (4 atoms, 3,168 k-points, 6 steps): 18 s on 16 vCPUs (AMD EPYC).", "r²SCAN single point with band energies (4 atoms, 640 k-points, bands at 506 k-points): 12 s on 4 vCPUs (AMD EPYC).", "Together these used 9.4 vCPU-minutes."]}}